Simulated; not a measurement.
{"material": "amorphous Ho₀.₆Dy₀.₄O₁.₅ on GaN", "family": "amorphous insulators on GaN and silicon carbide", "design": {"channel": "GaN", "host": "Ho", "guest": "Dy", "share": 0.4, "nitrogen": 0}, "what": "one cell of amorphous Ho₀.₆Dy₀.₄O₁.₅", "formula": "Dy16Ho24O60", "method": "Quenched from the melt with the learned potential PET-MAD, which also gave the vibrations, and relaxed with its cell in r²SCAN (our DFT code). The gap with vibrations is from one snapshot, so its difference from the gap at rest is noisy. A gap is at Γ. It passes over one filled level for every 20 anions, and up to as many empty ones that are spread over fewer than ten atoms. The optical permittivity is from r²SCAN in VASP.", "check_against_measurements": {"summary": "Barriers for holes were compared with 18 photoemission values from three groups, mostly of simple oxides on GaN. A change of insulator within one group's values was 0.63 eV off, against 1.03 eV for predicting no change, but among the metal oxides alone it was hardly better than predicting no change. Barriers for electrons failed the same check (1.6 eV off, no better than no change), and oxynitrides, the interface's own dipole and the other properties are unchecked.", "properties": {"barrier for holes": {"bar": "missed, with an error in a change of 0.63 eV, where 0.5 was allowed and predicting no change gives 1.03", "least_change_taken_as_resolved": "0.65 eV"}}, "failed": {"barrier for electrons": "an error in a change of 1.63 eV, against a bar of 0.50 and 1.60 for predicting no change"}}, "known_limit": "Against 12 measured cases on GaN and SiC, ten of this method's conduction edges were within about 0.8 eV, as often high as low. MgO's was about 3 eV too low, and that of an oxide of Al and Ti 1.5 eV too high. So a change in the barrier for electrons between insulators was no better than predicting none. Where our DFT code holds a lanthanide's 4f shell in the core, it uses pslibrary's PAW files with an added f projector. That projector was set by agreement with VASP, so a repeat in VASP isn't wholly independent.", "caveats": ["The learned potential treated Dy as Y. DFT has Dy with its 4f shell in the core, so the edges leave out any 4f levels.", "The learned potential treated Ho as Y. DFT has Ho with its 4f shell in the core, so the edges leave out any 4f levels.", "By our own rule, a cell is partly crystallised if its cations' strongest Bragg peak is over half a perfect crystal's. Glassy ones have 0.15 to 0.4 of it, and some lie between.", "The hybrid's gaps of these glasses can miss those of real films by about 2 eV either way. Silica's is 9.9 eV against a measured 8.9 (Afanas'ev and Stesmans, 2000), and MgO's barriers on GaN are 2.3 eV for holes and 0.1 for electrons, against a measured 1.2 and 2.8 (Supardan and colleagues, 2019)."], "quench_ps": 13.8, "partly_crystallised": false, "density_g_cm3": 8.457, "optical_permittivity_zz": 3.877, "gap_ev": {"r2scan": 3.925, "hse06": 4.913, "dielectric_dependent_pbe0": 5.717, "dielectric_dependent_pbe0_with_vibrations": 5.615}, "cations": {"Dy": {"anions_around": 6.188, "median_bond_angstrom": 2.267}, "Ho": {"anions_around": 6.083, "median_bond_angstrom": 2.263}}, "largest_force_left_ev_angstrom": 0.037, "structure_from_learned_potential": {"lattice_angstrom": [[11.462, 0.0, 0.0], [0.0, 11.462, 0.0], [0.0, 0.0, 11.462]], "sites_fractional": [["O", 0.2097, 0.983, 0.1763], ["Dy", 0.4026, 0.2332, 0.3395], ["Ho", 0.9667, 0.7459, 0.8285], ["O", 0.7323, 0.147, 0.0041], ["Dy", 0.7567, 0.5902, 0.5328], ["O", 0.4123, 0.0795, 0.4644], ["Ho", 0.8495, 0.9922, 0.06], ["Dy", 0.3092, 0.8588, 0.3209], ["O", 0.0391, 0.1998, 0.2336], ["Ho", 0.7945, 0.5091, 0.7817], ["Ho", 0.948, 0.7363, 0.3071], ["O", 0.186, 0.9531, 0.4357], ["O", 0.1364, 0.7283, 0.7204], ["O", 0.6098, 0.629, 0.1967], ["O", 0.0743, 0.6747, 0.4504], ["Ho", 0.0811, 0.5697, 0.6085], ["O", 0.4492, 0.8104, 0.723], ["O", 0.8861, 0.3773, 0.0684], ["Ho", 0.8526, 0.2814, 0.2231], ["O", 0.7139, 0.2011, 0.7665], ["O", 0.7222, 0.9064, 0.9422], ["Dy", 0.5054, 0.9483, 0.5794], ["O", 0.6465, 0.9324, 0.4364], ["O", 0.7776, 0.7148, 0.3959], ["O", 0.1456, 0.4575, 0.2225], ["O", 0.4642, 0.8797, 0.1989], ["O", 0.2376, 0.0756, 0.9202], ["O", 0.3521, 0.5567, 0.0036], ["O", 0.7586, 0.1372, 0.5231], ["Ho", 0.137, 0.161, 0.0741], ["Ho", 0.0442, 0.0342, 0.8107], ["Ho", 0.8043, 0.9505, 0.5607], ["O", 0.6463, 0.6239, 0.6911], ["O", 0.3956, 0.5607, 0.7439], ["O", 0.4413, 0.3326, 0.9743], ["O", 0.806, 0.094, 0.2417], ["Ho", 0.4465, 0.7046, 0.092], ["O", 0.5727, 0.2912, 0.4196], ["Dy", 0.5051, 0.4836, 0.8734], ["Ho", 0.8452, 0.2629, 0.9033], ["O", 0.003, 0.8965, 0.9404], ["O", 0.4924, 0.0945, 0.9631], ["O", 0.5774, 0.594, 0.4572], ["Ho", 0.6517, 0.7636, 0.8285], ["Dy", 0.313, 0.4037, 0.6265], ["O", 0.9061, 0.3524, 0.3861], ["Ho", 0.2379, 0.5873, 0.3355], ["Ho", 0.2332, 0.1144, 0.5508], ["Dy", 0.1261, 0.8287, 0.0766], ["O", 0.6689, 0.9193, 0.6932], ["Ho", 0.0956, 0.3237, 0.375], ["Ho", 0.0271, 0.5003, 0.0643], ["O", 0.6751, 0.3796, 0.1845], ["Dy", 0.6561, 0.1026, 0.3541], ["O", 0.0893, 0.6587, 0.9635], ["O", 0.9468, 0.899, 0.4413], ["Ho", 0.2516, 0.6363, 0.8552], ["Ho", 0.5907, 0.2504, 0.0655], ["O", 0.2436, 0.2382, 0.7094], ["O", 0.7656, 0.4041, 0.6094], ["O", 0.8079, 0.6595, 0.8984], ["O", 0.5722, 0.6486, 0.9568], ["Ho", 0.6391, 0.0493, 0.8452], ["Dy", 0.0357, 0.0229, 0.3239], ["O", 0.1858, 0.4873, 0.753], ["O", 0.1901, 0.977, 0.6874], ["Dy", 0.3264, 0.9263, 0.8134], ["O", 0.2901, 0.5621, 0.5202], ["Ho", 0.7387, 0.5533, 0.072], ["Dy", 0.0881, 0.85, 0.5674], ["Ho", 0.3941, 0.0352, 0.1106], ["Dy", 0.9103, 0.2644, 0.565], ["Dy", 0.3812, 0.2034, 0.839], ["Dy", 0.4539, 0.6594, 0.5963], ["O", 0.9028, 0.6121, 0.16], ["O", 0.9688, 0.1987, 0.7444], ["O", 0.4359, 0.8086, 0.4689], ["O", 0.9466, 0.43, 0.8512], ["Dy", 0.0988, 0.3327, 0.7999], ["O", 0.4536, 0.0589, 0.7345], ["O", 0.5282, 0.1402, 0.2129], ["Ho", 0.5882, 0.7616, 0.3428], ["O", 0.0533, 0.1541, 0.4749], ["O", 0.9472, 0.907, 0.6946], ["O", 0.309, 0.8116, 0.9714], ["O", 0.3935, 0.4194, 0.2703], ["Dy", 0.5644, 0.4703, 0.3115], ["O", 0.9713, 0.127, 0.9766], ["O", 0.9661, 0.8931, 0.1865], ["O", 0.0636, 0.3859, 0.5717], ["O", 0.3048, 0.2091, 0.1652], ["Ho", 0.6267, 0.2747, 0.6136], ["O", 0.2692, 0.2901, 0.463], ["O", 0.3893, 0.6763, 0.2767], ["Ho", 0.3049, 0.3962, 0.1014], ["O", 0.1627, 0.743, 0.2428], ["O", 0.6869, 0.4183, 0.9204], ["O", 0.1555, 0.3385, 0.9886], ["O", 0.9034, 0.6284, 0.6625], ["O", 0.4755, 0.336, 0.7168]]}, "structure_after_r2scan": {"lattice_angstrom": [[11.482, 0.417, -0.271], [0.417, 11.445, -0.281], [-0.271, -0.281, 11.262]], "sites_fractional": [["O", 0.2103, 0.9922, 0.1758], ["Dy", 0.3938, 0.2164, 0.3421], ["Ho", 0.9649, 0.7552, 0.8256], ["O", 0.7295, 0.1607, 0.0093], ["Dy", 0.7939, 0.5551, 0.4906], ["O", 0.374, 0.0479, 0.4462], ["Ho", 0.8588, 0.0017, 0.0542], ["Dy", 0.3109, 0.8794, 0.3356], ["O", 0.0388, 0.2168, 0.2367], ["Ho", 0.7983, 0.5255, 0.7653], ["Ho", 0.9463, 0.7469, 0.3037], ["O", 0.1644, 0.9533, 0.4374], ["O", 0.1356, 0.7334, 0.7215], ["O", 0.6227, 0.6157, 0.1877], ["O", 0.0753, 0.677, 0.4416], ["Ho", 0.0925, 0.5779, 0.6025], ["O", 0.4568, 0.811, 0.718], ["O", 0.8649, 0.403, 0.0815], ["Ho", 0.8453, 0.2912, 0.2221], ["O", 0.7215, 0.1883, 0.7701], ["O", 0.7294, 0.9158, 0.9413], ["Dy", 0.5015, 0.9467, 0.5753], ["O", 0.6425, 0.936, 0.4361], ["O", 0.7863, 0.7096, 0.3864], ["O", 0.1445, 0.4631, 0.221], ["O", 0.4614, 0.8605, 0.207], ["O", 0.2304, 0.075, 0.9185], ["O", 0.3563, 0.5504, 0.0048], ["O", 0.772, 0.1358, 0.5279], ["Ho", 0.1395, 0.1673, 0.079], ["Ho", 0.0427, 0.0413, 0.8157], ["Ho", 0.7978, 0.9503, 0.5668], ["O", 0.6493, 0.633, 0.687], ["O", 0.4034, 0.5608, 0.7435], ["O", 0.4535, 0.3288, 0.9851], ["O", 0.8266, 0.0984, 0.2461], ["Ho", 0.4474, 0.6967, 0.0946], ["O", 0.5514, 0.2421, 0.4513], ["Dy", 0.5101, 0.4749, 0.88], ["Ho", 0.835, 0.2775, 0.907], ["O", 0.0061, 0.906, 0.94], ["O", 0.4869, 0.0742, 0.9644], ["O", 0.6022, 0.5808, 0.4502], ["Ho", 0.6409, 0.7711, 0.8258], ["Dy", 0.3205, 0.3985, 0.6305], ["O", 0.8876, 0.3913, 0.3876], ["Ho", 0.2498, 0.587, 0.332], ["Ho", 0.2223, 0.1144, 0.551], ["Dy", 0.1308, 0.829, 0.0805], ["O", 0.6644, 0.9238, 0.6946], ["Ho", 0.0877, 0.3407, 0.3813], ["Ho", 0.0229, 0.5047, 0.0565], ["O", 0.6555, 0.3199, 0.2307], ["Dy", 0.669, 0.1049, 0.3551], ["O", 0.0929, 0.661, 0.9611], ["O", 0.9341, 0.9086, 0.4379], ["Ho", 0.2555, 0.6395, 0.8563], ["Ho", 0.571, 0.2154, 0.0906], ["O", 0.2423, 0.2437, 0.7087], ["O", 0.763, 0.3987, 0.612], ["O", 0.8092, 0.6764, 0.8899], ["O", 0.5722, 0.6579, 0.9539], ["Ho", 0.6379, 0.0532, 0.8461], ["Dy", 0.0156, 0.035, 0.3227], ["O", 0.1929, 0.4909, 0.7525], ["O", 0.1815, 0.9808, 0.6852], ["Dy", 0.3248, 0.9261, 0.8086], ["O", 0.2916, 0.5538, 0.5186], ["Ho", 0.7491, 0.5786, 0.05], ["Dy", 0.0815, 0.8541, 0.5646], ["Ho", 0.389, 0.0105, 0.1046], ["Dy", 0.9093, 0.2635, 0.5682], ["Dy", 0.3703, 0.2015, 0.8505], ["Dy", 0.472, 0.6496, 0.597], ["O", 0.9089, 0.6354, 0.1451], ["O", 0.9696, 0.2097, 0.7473], ["O", 0.4443, 0.7957, 0.4669], ["O", 0.9447, 0.4416, 0.8711], ["Dy", 0.094, 0.3472, 0.7926], ["O", 0.4368, 0.0578, 0.7307], ["O", 0.522, 0.1, 0.2234], ["Ho", 0.5952, 0.7542, 0.3443], ["O", 0.049, 0.1714, 0.4696], ["O", 0.9455, 0.9121, 0.6971], ["O", 0.313, 0.8156, 0.9718], ["O", 0.3849, 0.4014, 0.2799], ["Dy", 0.5492, 0.4797, 0.2949], ["O", 0.968, 0.1382, 0.9825], ["O", 0.9723, 0.8941, 0.1834], ["O", 0.0497, 0.3963, 0.5789], ["O", 0.3193, 0.2038, 0.1448], ["Ho", 0.6321, 0.2742, 0.6262], ["O", 0.2593, 0.2844, 0.4642], ["O", 0.4161, 0.6348, 0.2728], ["Ho", 0.305, 0.3953, 0.101], ["O", 0.1923, 0.7496, 0.2452], ["O", 0.6998, 0.4383, 0.8978], ["O", 0.1589, 0.3368, 0.9846], ["O", 0.9102, 0.6246, 0.6498], ["O", 0.4775, 0.3254, 0.7326]]}, "run_times": ["r²SCAN and HSE06 on the channel's crystal in our DFT code (4 atoms): 11 s on 16 vCPUs (Intel Xeon).", "melt, quench and vibrations of the glass with PET-MAD, 6 runs (100 atoms): 1,720 to 2,027 s each on 4 vCPUs (AMD EPYC).", "r²SCAN relaxation of the glass in our DFT code, 6 runs (100 atoms): 150 to 408 s each on 16 vCPUs (Intel Xeon).", "levels of the glass in our DFT code, once with HSE06 and twice with dielectric-dependent PBE0, 6 runs (100 atoms): 287 to 446 s each on 16 vCPUs (Intel Xeon).", "melt and quench of the insulator on the channel with PET-MAD, 10 runs (277 atoms): 789 to 1,380 s each on 16 vCPUs (AMD EPYC, Intel Xeon).", "r²SCAN relaxation of the stack in our DFT code, 10 runs (367 atoms): 320 to 744 s each on 16 vCPUs (AMD EPYC, Intel Xeon)."]}